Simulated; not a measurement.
{"formula": "CaAsP", "space_group": "C2", "property": "lattice thermal conductivity", "of": {"temperature_K": 600}, "method": {"name": "the phonons' Boltzmann equation with three-phonon, four-phonon and isotope scattering, and wave-like tunnelling between branches, on forces from r²SCAN", "program": "The DFT code, phono3py 4.13 and FourPhonon 1.3, with our own scripts for the force constants", "known_error": "In our test of r²SCAN near 300 K on 7 crystals with such strongly damped phonons, it was typically a factor of 1.4 from the measured value, and mostly too low."}, "notes": ["As and P are ordered here on sites with like surroundings, over which a real sample may mix them at random. The conductivity is the ordered model's. Scattering by disorder is left out, so the disordered alloy's may be several times lower, above all where it mixes unlike masses.", "The conductivity is a mean over directions, for the perfect lattice as it is at 0 K, whether or not that survives to this temperature.", "The force constants were fitted to the forces in 244 randomly displaced supercells, with Born charges found by perturbation theory with r²SCAN.", "The strongest bonds set the cubic forces' share, which says little of a loosely held atom.", "The carriers' medians are weighted by the heat that each mode carries, and that of the free path needn't be the product of the other two. These medians follow whichever modes still carry the heat, so more scattering can raise them.", "Branches are counted from the lowest at each wavevector.", "The phonons' mesh has 2,002 wavevectors, and a listed mode's share of the heat is that of all its equivalent wavevectors together. The modes nearest Γ also stand for the longer waves that the mesh misses, so their shares, and those of the lowest frequencies, depend on the mesh.", "Tunnelling between branches is in the conductivity, and is left out of the shares of the heat and of the medians.", "An element's sites are numbered in the order in which the structure lists them.", "Wavevectors q are in the reciprocal axes of the conventional cell. After ≡ comes the shortest equivalent one."], "caution": "Some of these results are doubtful; see the notes after them.", "structure": {"cell": {"a": 5.519, "b": 9.567, "c": 5.728, "beta": 114.66}, "sites": [["Ca", "2a", 0, 0, 0], ["Ca", "2b", 0, 0.265, 0.5], ["As", "4c", 0.0989, 0.5262, 0.2354], ["P", "4c", 0.0879, 0.7419, 0.7132]], "relaxed_in": "r²SCAN", "starting_structure": "a calculated one from the Alexandria database"}, "values": {"conductivity_W_per_m_K": 1.8, "conductivity_by_axis_W_per_m_K": {"a": 2.3, "b": 1.5, "c": 2.1}, "principal_conductivities_W_per_m_K": [1.5, 1.5, 2.5], "isotopically_pure_conductivity_W_per_m_K": 1.8, "conductivity_in_100_nm_grains_W_per_m_K": 1.5, "conductivity_by_axis_within_one_100_nm_grain_W_per_m_K": {"a": 1.9, "b": 1.2, "c": 1.7}, "frequency_below_which_heat_is_carried_in_100_nm_grains_cm-1": {"50%": 67, "90%": 144}, "percent_of_heat_by_the_lowest_three_branches_in_100_nm_grains": 82, "lattice_thermal_diffusivity_mm2_per_s": 1.0, "isochoric_heat_capacity_MJ_per_m3_K": 1.77, "heat_carriers": {"median_free_path_nm": 11, "median_speed_km_per_s": 2.8, "median_lifetime_ps": 3.6, "percent_of_heat_capacity_that_carries_half_the_heat": 1.3}, "frequency_below_which_heat_is_carried_cm-1": {"50%": 60, "90%": 125}, "percent_of_heat_by_frequency_cm-1": {"0 to 40": 31, "40 to 60": 20, "60 to 80": 20, "80 to 100": 13, "100 to 120": 6, "120 to 140": 2, "140 to 160": 2, "160 to 180": 2, "over 180": 5}, "percent_of_heat_by_branch": {"1": 28, "2": 26, "3": 31, "4": 2, "5": 2, "6": 1, "7 to 18": 9}, "modes_that_carry_the_most_heat": [{"branch": 3, "at": "q = (0, 0, 1/11)", "equivalent_wavevectors": 2, "frequency_cm-1": 26, "speed_km_per_s": 4.6, "lifetime_ps": 32, "percent_of_heat": 2.4}, {"branch": 3, "at": "q = (1/13, 0, −1/11)", "equivalent_wavevectors": 2, "frequency_cm-1": 33, "speed_km_per_s": 5.5, "lifetime_ps": 19, "percent_of_heat": 2.0}, {"branch": 3, "at": "q = (1/13, 0, 0)", "equivalent_wavevectors": 2, "frequency_cm-1": 29, "speed_km_per_s": 5.8, "lifetime_ps": 17, "percent_of_heat": 1.8}, {"branch": 3, "at": "q = (1/13, 1/7, 0)", "equivalent_wavevectors": 4, "frequency_cm-1": 37, "speed_km_per_s": 5.2, "lifetime_ps": 12, "percent_of_heat": 1.8}, {"branch": 3, "at": "q = (0, 1/7, 0)", "equivalent_wavevectors": 2, "frequency_cm-1": 24, "speed_km_per_s": 4.8, "lifetime_ps": 24, "percent_of_heat": 1.8}, {"branch": 1, "at": "q = (0, 1/7, 1/11)", "equivalent_wavevectors": 4, "frequency_cm-1": 20, "speed_km_per_s": 2.6, "lifetime_ps": 40, "percent_of_heat": 1.6}, {"branch": 3, "at": "q = (1/13, 1/7, −1/11)", "equivalent_wavevectors": 4, "frequency_cm-1": 43, "speed_km_per_s": 5.3, "lifetime_ps": 7.8, "percent_of_heat": 1.3}, {"branch": 1, "at": "q = (1/13, 1/7, −1/11)", "equivalent_wavevectors": 4, "frequency_cm-1": 22, "speed_km_per_s": 2.8, "lifetime_ps": 28, "percent_of_heat": 1.2}], "heat_capacity_weighted_anharmonic_linewidth_percent_of_frequency": 4.1, "cubic_forces_at_classical_thermal_displacements_percent_of_harmonic": 27, "four_phonon_percent_of_heat_carrying_phonons_scattering": 8, "tunnelling_percent_of_conductivity": 10}, "ground_state": {"method": "r²SCAN", "program": "dft", "energy_above_hull_meV_per_atom": 60, "magnetic_order": "none"}, "notes_on_the_results": {"notes": ["The direction of the lowest principal value lies along b.", "The conductivity would be 9% higher without four-phonon scattering, and unchanged in the relaxation-time approximation.", "Our own correction for the longest sound waves, which phono3py's mesh samples poorly, gives 9% of the conductivity.", "The grains' walls are taken to scatter every phonon. The conductivity in grains includes 0.18 W/(m K) of tunnelling, which was calculated again with the walls' scattering added to the modes' widths. The values by axis within one grain include tunnelling.", "Tunnelling isn't calculated again for the mean values without four-phonon scattering and with one isotope of each element, but is held at 0.18 W/(m K).", "By the fitted force constants, the lowest optical mode at Γ is 115 cm⁻¹, with 66% of its kinetic energy on As, 19% on P and 15% on Ca; and the lowest mode of the waves that double the cell, at q = (1, 0, 1/2) ≡ (0, 1, 1/2), is 68 cm⁻¹, with 61% of its kinetic energy on Ca (38% on Ca2 and 23% on Ca1), 23% on As and 16% on P. A mode can be low because its atoms are heavy, so these shares needn't show which atom is held most loosely.", "At 600 K its phonons are strongly damped. Heat then also shifts their frequencies, which is left out, and can change the value by a third or more.", "A separate calculation of its harmonic spectrum, by frozen waves, found no imaginary mode at its own wavevectors.", "The remaining notes are on the crystal's structure and ground state.", "At its size, the gap in r²SCAN is typically 20 to 40% too narrow, by our tests, and can be under half the real one."]}, "run_times": {"this_property": ["Drawing of randomly displaced supercells: 2 s on 4 vCPUs (AMD EPYC).", "r²SCAN single point, 246 runs: from 7 s (18 atoms, 12 k-points) to 26 s (30 atoms, 12 k-points) on 4 vCPUs (AMD EPYC), summing to 61 min.", "r²SCAN single point, 2 runs (30 atoms, 24 k-points): 11 to 14 s each on 16 vCPUs (AMD EPYC).", "r²SCAN DFPT permittivity and Born charges with their ground state (6 atoms, 180 k-points, further k-points of its own for the field's response): 73 s on 16 vCPUs (AMD EPYC).", "phono3py and FourPhonon, phonon Boltzmann transport with three-phonon scattering and randomly sampled four-phonon processes, after a fit of force constants to given forces (6 atoms, 2,002 three-phonon q-points): 8.2 min on 16 vCPUs (AMD EPYC).", "Together these used 6.7 vCPU-hours."]}}